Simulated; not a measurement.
{"formula": "Ni15ZnSi4", "space_group": "P4/mmm", "property": "relaxed structure and formation energy", "method": {"name": "r²SCAN", "program": "dft", "known_error": "On magnetic metals in our tests, it missed measured formation enthalpies by 0.08 eV per atom and volumes by 2% on average. Its competing phases and elements may have used any of our builds. Put on one zero, their energies agreed within 0.13 meV per atom in nine of ten, but about one magnetic run in fifty ended in another state."}, "notes": ["A learned potential took the relaxation's first steps, and DFT finished it. No distortion of lower symmetry was looked for, except any that an order of spins or orbitals brings, so the crystal may be unstable against one.", "The hull is built from a list of measured and predicted phases of these elements, in the same method. Most of those were relaxed by a learned potential and then loosely by DFT, which in a few left the potential's cell as it was.", "In our tests the cohesive energies of 22 transition metals missed by 0.4 eV per atom on average, and a compound carries its elements' errors in proportion.", "The states at the Fermi level are averaged over about 0.1 eV.", "A label such as Ni1 counts that element's sites, in the structure's order.", "The formation energy is relative to ferromagnetic fcc Ni, hcp Zn and diamond Si.", "Our list of phases has no other structure of this formula, so none was compared.", "r²SCAN can give a metal moments that are too large, or that the real one lacks, and can choose the wrong order."], "caution": "Some of these results are doubtful; see the notes after them.", "values": {"formation_energy_eV_per_atom": -0.37, "energy_above_hull_meV_per_atom": 5, "cohesive_energy_eV_per_atom": 4.87, "band_gap_eV": 0.0, "states_at_fermi_level_per_eV_per_atom": 0.54, "unenhanced_sommerfeld_coefficient_mJ_per_K2_per_mol_of_atoms": 1.27, "density_g_per_cm3": 8.35, "volume_Å3_per_atom": 10.53, "magnetic_order": "ferromagnetic", "kind_of_order_is_decided_in_this_method": false, "net_moment_μB_per_formula_unit": 2.61, "dimensions_of_bonding": 3, "is_polar": false, "nearest_neighbours_Å": {"Ni–Si": 2.41, "Ni–Ni": 2.44, "Ni–Zn": 2.46}, "neighbours": {"Ni1": "4 Zn at 2.46 Å and 8 Ni at 2.51 Å [cuboctahedron]", "Ni2, Ni3, Ni4 and Ni6": "8 Ni at 2.44 to 2.46 Å and 4 Si at 2.45 to 2.48 Å [cuboctahedron]", "Ni5": "2 Si at 2.41 Å, 8 Ni (2 at 2.45, 4 at 2.46 and 2 at 2.51 Å) and 2 Zn at 2.51 Å [cuboctahedron]", "Zn": "12 Ni (4 at 2.46 and 8 at 2.51 Å) [cuboctahedron]", "Si1 and Si2": "12 Ni at 2.41 to 2.48 Å [cuboctahedron]"}, "shortest_distances_of_other_pairs_Å": {"Si–Si": 3.46, "Zn–Zn": 3.48, "Zn–Si": 3.49}, "lowest_mixture_of_other_formulas": [{"formula": "Ni3Si", "space_group": "Pm-3m", "share_of_atoms": 0.8, "formation_energy_eV_per_atom": -0.437, "structure_is_from": "the Materials Project"}, {"formula": "NiZn", "space_group": "P4/mmm", "share_of_atoms": 0.1, "formation_energy_eV_per_atom": -0.254, "structure_is_from": "the Materials Project"}, {"formula": "Ni", "share_of_atoms": 0.1}], "energy_above_that_mixture_meV_per_atom": 5}, "structure": {"cell": {"a": 3.478, "c": 17.408}, "sites": [["Ni", "1a", 0, 0, 0], ["Ni", "2e", 0, 0.5, 0.5], ["Ni", "2g", 0, 0, 0.2035], ["Ni", "2g", 0, 0, 0.401], ["Ni", "4i", 0, 0.5, 0.1044], ["Ni", "4i", 0, 0.5, 0.3016], ["Zn", "1c", 0.5, 0.5, 0], ["Si", "2h", 0.5, 0.5, 0.2003], ["Si", "2h", 0.5, 0.5, 0.4005]], "relaxed_in": "r²SCAN", "before_relaxation": {"source": "a guess, made by putting other elements into another crystal's structure, and relaxing or resizing it with learned potentials", "space_group": "P4/mmm", "cell": {"a": 3.479, "c": 17.393}, "sites": [["Ni", "1a", 0, 0, 0], ["Ni", "2e", 0, 0.5, 0.5], ["Ni", "2g", 0, 0, 0.2042], ["Ni", "2g", 0, 0, 0.4014], ["Ni", "4i", 0, 0.5, 0.1049], ["Ni", "4i", 0, 0.5, 0.3024], ["Zn", "1c", 0.5, 0.5, 0], ["Si", "2h", 0.5, 0.5, 0.2006], ["Si", "2h", 0.5, 0.5, 0.4006]]}}, "notes_on_the_results": {"notes": ["The relaxed crystal is itself among the listed phases, one built by analogy with a form of Ni₁₅ZnGe₄.", "The magnetic order is undecided, since the lowest states are too close to rank with confidence."]}, "run_times": {"relaxation_and_ground_state": ["The learned potential PET-OMat, first guess at the structure, which DFT may not use (20 atoms): 12 s on 4 vCPUs (AMD EPYC).", "r²SCAN single point, 16 runs (20 atoms): from 18 s (144 k-points, light settings) to 2.1 min (144 k-points, spin-polarised, light settings) on 4 vCPUs (Intel Xeon), summing to 21 min.", "r²SCAN single point, 23 runs (spin-polarised): from 16 s (40 atoms, 98 k-points, light settings) to 2.5 min (40 atoms, 72 k-points, light settings) on 16 vCPUs, summing to 19 min.", "r²SCAN relaxation (20 atoms, 256 k-points, spin-polarised, 5 steps): 43 s on 16 vCPUs (Intel Xeon).", "r²SCAN single point, 8 runs (40 atoms, spin-polarised, light settings): from 3.2 min (72 k-points) to 11 min (81 k-points) on 16 vCPUs, summing to 52 min.", "r²SCAN single point with band energies (20 atoms, 1,024 k-points, bands at 130 k-points, spin-polarised): 97 s on 16 vCPUs (Intel Xeon).", "Together these used 21 vCPU-hours."]}}